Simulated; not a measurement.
{"formula": "InGaAl2Br8", "space_group": "P-3m1", "property": "relaxed structure and formation energy", "method": {"name": "r²SCAN+rVV10", "program": "dft"}, "notes": ["A learned potential took the relaxation's first steps, and DFT finished it. No distortion of lower symmetry was looked for, except any that an order of spins or orbitals brings, so the crystal may be unstable against one.", "The hull is built from a list of measured and predicted phases of these elements, in the same method. Most of those were relaxed by a learned potential and then loosely by DFT, which in a few left the potential's cell as it was.", "A label such as Br1 counts that element's sites, in the structure's order.", "Our list of phases has no other structure of this formula, so none was compared.", "The gap of a halide in r²SCAN+rVV10 is typically 25 to 35% too narrow, by our tests."], "values": {"formation_energy_eV_per_atom": -1.004, "energy_above_hull_meV_per_atom": 75, "cohesive_energy_eV_per_atom": 3.09, "band_gap_eV": 3.19, "gap_is_direct": false, "least_direct_gap_eV": 3.49, "density_g_per_cm3": 3.14, "volume_Å3_per_atom": 38.66, "magnetic_order": "none", "dimensions_of_bonding": 3, "is_polar": false, "nearest_neighbours_Å": {"Al–Br": 2.27, "Ga–Br": 3.07, "In–Br": 3.37}, "neighbours": {"In": "6 Br at 3.37 Å", "Ga": "6 Br at 3.07 Å [GaBr₆ octahedron, angles 76 to 104°]", "Al": "4 Br (1 at 2.27 and 3 at 2.32 Å) [AlBr₄ tetrahedron]", "Br1": "1 Al at 2.27 Å", "Br2": "1 Al at 2.32 Å, 1 Ga at 3.07 Å and 1 In at 3.37 Å"}, "lowest_mixture_of_other_formulas": [{"formula": "InAlBr4", "space_group": "P2/c", "share_of_atoms": 0.5, "formation_energy_eV_per_atom": -1.118, "structure_is_from": "the Materials Project"}, {"formula": "AlBr3", "space_group": "C2/m", "share_of_atoms": 0.333, "formation_energy_eV_per_atom": -1.246, "structure_is_by_analogy": true}, {"formula": "GaBr2", "space_group": "C2/m", "share_of_atoms": 0.125, "formation_energy_eV_per_atom": -0.838, "structure_is_from": "Alexandria"}, {"formula": "Ga", "share_of_atoms": 0.042}], "energy_above_that_mixture_meV_per_atom": 75}, "structure": {"cell": {"a": 7.52, "c": 9.47}, "sites": [["In", "1a", 0, 0, 0], ["Ga", "1b", 0, 0, 0.5], ["Al", "2d", "1/3", "2/3", 0.1821], ["Br", "2d", "1/3", "2/3", 0.942], ["Br", "6i", 0.1673, 0.8327, 0.271]], "relaxed_in": "r²SCAN+rVV10", "before_relaxation": {"source": "a calculated one from the Alexandria database", "space_group": "P-3m1", "cell": {"a": 7.707, "c": 9.757}, "sites": [["In", "1a", 0, 0, 0], ["Ga", "1b", 0, 0, 0.5], ["Al", "2d", "1/3", "2/3", 0.1901], ["Br", "2d", "1/3", "2/3", 0.9555], ["Br", "6i", 0.1685, 0.8315, 0.2734]]}}, "notes_on_the_results": {"notes": ["Through its 6 Br, In shares faces with 2 Ga, and corners with 6 Al. Through its 6 Br, Ga shares faces with 2 In, and corners with 6 Al. Through its 4 Br, Al shares corners with 3 In and 3 Ga.", "The formation energy is relative to fcc In, α-Ga, fcc Al and solid Br₂.", "The AlBr₃ in the mixture lies 26 meV per atom below a measured form, which is in space group P2_1/c (COD 1557154).", "No moments survive from a start with parallel spins.", "The band gap is indirect, from K to Γ. The least direct gap lies at Γ."], "on_the_method": {"known_error": "On compounds with a large volume per atom in our tests, it missed measured formation enthalpies by 0.06 eV per atom and volumes by 1.7% on average. Its competing phases and elements may have used any of our builds. Put on one zero, their energies agreed within 0.13 meV per atom in nine of ten, but about one magnetic run in fifty ended in another state."}}, "run_times": {"relaxation_and_ground_state": ["The learned potential PET-MAD, first guess at the structure, which DFT may not use (12 atoms): 13 s on 4 vCPUs (AMD EPYC).", "r²SCAN+rVV10 single point (12 atoms, 18 k-points, spin-polarised): 14 s on 4 vCPUs (Intel Xeon).", "r²SCAN+rVV10 relaxation (12 atoms, 18 k-points, 8 steps): 24 s on 4 vCPUs (Intel Xeon).", "r²SCAN+rVV10 relaxation (12 atoms, 100 k-points, 2 steps): 11 s on 16 vCPUs (Intel Xeon).", "r²SCAN+rVV10 single point with band energies, 2 runs (12 atoms, 18 k-points): 7 s (bands at 6 k-points) and 12 s (bands at 25 k-points) on 4 vCPUs (Intel Xeon).", "Together these used 7.6 vCPU-minutes."]}}